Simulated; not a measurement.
{"formula": "BPS4", "space_group": "P222", "property": "band gap", "method": {"name": "HSE06, without phonons or spin–orbit coupling, but for the values that name the coupling", "program": "dft", "known_error": "In our tests on 150 semiconductors to which it gave 1 to 4 eV, HSE06 missed the measured gap by 0.3 eV on average, and was up to about 1 eV too narrow in ionic ones."}, "notes": ["Coordinates of k are in the reciprocal axes of the conventional cell."], "caution": "The crystal's structure or ground state is in some doubt; see the notes after the results.", "structure": {"cell": {"a": 5.27, "b": 5.265, "c": 9.187}, "sites": [["B", "1a", 0, 0, 0], ["B", "1g", 0, 0.5, 0.5], ["P", "1b", 0.5, 0, 0], ["P", "1d", 0, 0, 0.5], ["S", "4u", 0.2042, 0.2667, 0.3871], ["S", "4u", 0.2351, 0.2033, 0.8863]], "relaxed_in": "r²SCAN+rVV10", "starting_structure": "a calculated one from the Open Quantum Materials Database"}, "values": {"band_gap_eV": 3.41, "gap_type": "indirect", "valence_top_at": "zone-boundary point k = (0, 0.5, 0)", "conduction_bottom_at": "zone-boundary point k = (0.5, 0.5, 0.5)", "least_direct_gap_eV": 3.56, "least_direct_gap_at": "zone-boundary point k = (0, 0.5, 0)", "band_gap_with_spin_orbit_eV": 3.41}, "measured": ["Measured on BPS4 (alloy, Ibam): band gap 3.3 eV (UV-vis-NIR spectroscopy)."], "ground_state": {"method": "r²SCAN+rVV10", "program": "dft", "energy_above_hull_meV_per_atom": 12, "band_gap_eV": 2.57, "magnetic_order": "none"}, "notes_on_the_results": {"notes": ["Spin–orbit coupling doesn't change the gap in r²SCAN on this structure, and so is taken not to change HSE06's.", "The remaining notes are on the crystal's structure and ground state.", "The crystal lies 12 meV per atom above another structure of this formula, one from our own calculations in space group P2_1/c, whose strongest bonds, judged by their lengths, form layers."]}, "run_times": {"this_property": ["HSE06 single point with band energies (12 atoms, 54 k-points, bands at 7 k-points): 17 s on 16 vCPUs (AMD EPYC).", "r²SCAN single point, 2 runs (12 atoms): 7 s (36 k-points) and 14 s (150 k-points) on 4 vCPUs (AMD EPYC).", "r²SCAN single point with band energies (12 atoms, 36 k-points, bands at 72 k-points): 15 s on 16 vCPUs (Intel Xeon).", "r²SCAN single point with band energies, 2 runs (12 atoms, 36 k-points): 9 s (bands at 10 k-points) and 11 s (bands at 18 k-points) on 4 vCPUs (AMD EPYC).", "r²SCAN+SOC single point with band energies (12 atoms, 36 k-points, with a search for the band edges over many further k-points): 38 s on 16 vCPUs (AMD EPYC).", "Together these used 21 vCPU-minutes.", "Of these, the runs added for a study of the band edges with spin–orbit coupling (methods run: r²SCAN, r²SCAN+SOC) used 17 vCPU-minutes.", "A calculation may also rest on runs that weren't added for it."]}}